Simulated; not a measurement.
{"formula": "Mg3ZnSe4", "space_group": "P-43m", "property": "electric field gradients and quadrupole couplings", "method": {"name": "r²SCAN+rVV10", "program": "dft", "known_error": "In our tests on 74 crystals, 83 quadrupole couplings of various elements lay typically 10% from the measured ones, and within 25% four times in five, though small ones can be far off."}, "notes": ["The gradients are for atoms at rest. Vzz is the tensor's principal value of largest size. A coupling is the size of eQVzz/h, for the isotope's tabulated quadrupole moment Q (Stone, IAEA, INDC(NDS)-0833, 2021).", "The remaining notes are on the crystal's structure and ground state.", "The gap in r²SCAN+rVV10 is typically 20 to 30% too narrow, by our tests."], "values": {"sites": {"Mg": {"Vzz_1e21_V_per_m2": 0.3, "asymmetry": 0.0, "Vzz_axis": "along ⟨100⟩", "isotope": "25Mg", "quadrupole_coupling_size_MHz": 1.43, "highest_NQR_line_MHz": 0.43}, "Zn": {"Vzz_1e21_V_per_m2": 0.0}, "Se": {"Vzz_1e21_V_per_m2": 8.93, "asymmetry": 0.0}}}, "structure": {"cell": {"a": 5.857}, "sites": [["Mg", "3c", 0, 0.5, 0.5], ["Zn", "1a", 0, 0, 0], ["Se", "4e", 0.2434, 0.2434, 0.2434]], "relaxed_in": "r²SCAN+rVV10", "starting_structure": "a calculated one from the Alexandria database"}, "ground_state": {"method": "r²SCAN+rVV10", "program": "dft", "energy_above_hull_meV_per_atom": 31, "magnetic_order": "none"}, "notes_on_the_results": {"notes": ["Among the atoms of Mg, Vzz lies along 3 different directions."]}, "run_times": {"this_property": ["r²SCAN+rVV10 single point with electric field gradients (8 atoms, 256 k-points): 9 s on 4 vCPUs (AMD EPYC)."]}}